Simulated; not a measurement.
{"step": "Si–H → H in one of that atom's back bonds", "site": "a dangling bond on Si, backed by two Si and one O", "place": "0.7 Å into the Si from interface 1, the upper (001) face of Si under HfSiO₄", "stack": "HfSiO₄ on Si(001)", "series": ["H that leaves one passivated site, to end in a back bond (at H108, a dangling bond on Si, backed by two Si and one O) in a stack of HfSiO₄ on Si(001), by the charge", "the step X–H → H in one of that atom's back bonds (X is the site's own atom), at the dangling bonds in a stack of HfSiO₄ on Si(001)"], "model": "The clean cell has 234 atoms and is 10.9 × 10.9 Å in the plane. It repeats 17 Å of Si and 16 Å of amorphous HfSiO₄, with no vacuum. The cell is a periodic stack of 17 Å of Si(001), at its own r²SCAN lattice in the plane, and 16 Å of amorphous HfSiO₄, of about 5.5 g/cm³. The channel's two faces have 24 Si–O and 4 Si–H bonds, and 2 Si–Si between their own atoms. The film has just enough oxygen to close every shell. The learned potentials NEP89 and PET-MAD melted the film and cooled it over about 160 ps, with restraints that kept the faces' chosen bonds, the layers and a small dipole, and kept it from crystallising. It was chosen from several such quenches for a clean gap and a weak field in the channel, in r²SCAN. r²SCAN made and undid 24 defects in it, to let it settle, and relaxed its atoms and its period. A real interface has many local structures, and this is only one model.", "method": "Plane-wave PAW DFT in our DFT code, with waves that fade out about a cutoff of 510 eV and end at 561, the one k-point (¼, ¼, ¼) and 0.01 eV of Gaussian smearing. A model of springs sketched routes for this step, with its possible partners and the sides from which they meet. A learned potential followed those, and proposed 2 routes. The meta-GGA r²SCAN took a single point at each one's top, and relaxed the ends of each, with all atoms free in a fixed lattice. It ran a climbing-image nudged elastic band of five inner images on 2 of them, and the one with about the lowest top is given, with a preference for the named bonds and for low ends. The screened hybrid HSE06 then relaxed that route's ends and band again. The values in the double range-separated hybrid HISS are single points on HSE06's structures. The values in the GGA RPBE are single points on r²SCAN's structures. The periodic images of each stage's fitted dipole are removed by this study's own model of layered dielectrics. Every functional's start, top and end were solved with a search for lower electronic states. This is one step at one site of one model, and another mechanism can be lower. The energies have no vibrations, tunnelling or temperature.", "known_errors": "Against 10 measured activation energies of H₂'s reaction with dangling bonds and of the H's loss, with zero-point terms, HSE06 was 0.35 eV off on average (16% of their size). That missed our marks, but beat predicting no change between like cases. The others' mean misses were: HISS 0.36 eV (17%), r²SCAN 0.39 eV (18%). At the Si and Ge of a channel, its barriers counted from H₂ in the gas were on average 0.33 eV too low (21%), and its energies to free an H atom 0.48 eV too high (18%). Some of the measured barriers count from H₂ dissolved in the oxide, which could move that first error by 0.1 eV (6%) either way. Those are all in Si, SiGe, SiC or SiO₂, and no other material's, passivant's or step's energy was checked. In 162 cases drawn at random, a wider search from another seed found a top over 0.1 eV lower in r²SCAN for 11, by up to 1.05 eV (65% of its barrier). In 124 cases, VASP's r²SCAN barrier on the same structures differed by 0.01 eV on average (0.9%).", "notes": ["In HSE06 and r²SCAN the end lies under 0.03 eV below the top, and so is hardly a minimum."], "conventions": "The reaction energy is the end's less the start's. Each is this route's own local minimum, with the reactants or the products side by side, and their lowest form can lie well under it. Atoms keep their numbers in the clean stack, but for added ones and the site's own H, which follow those, and z runs across the layers. Each near atom is given in one periodic image, so a bond may cross the cell's edge. An IAO charge is an atom's charge in our DFT code's intrinsic atomic orbitals.", "bonds_in_HSE06": {"broken": ["Si94–Si97"], "formed": ["Si94–H235"]}, "barrier_eV": {"HSE06": 2.04, "HISS": 2.24, "r²SCAN": 1.95, "RPBE": 1.85}, "reverse_barrier_eV": {"HSE06": 0.02, "HISS": 0.05, "r²SCAN": 0.0, "RPBE": 0.0}, "reaction_energy_eV": {"HSE06": 2.02, "HISS": 2.19, "r²SCAN": 1.94, "RPBE": 1.85}, "agreement_of_the_functionals": {"spread_of_the_barrier": "0.39 eV, or 19% of HSE06's barrier", "all_give_the_reaction_energy_one_sign": true}, "paths": {"HSE06": {"distance_along_it_angstrom": [0.0, 0.36, 0.75, 1.14, 1.52, 1.9, 2.24], "uncorrected_energy_eV": [0.0, 0.05, 0.29, 0.88, 1.77, 2.04, 2.02], "lengths_angstrom": {"Si94–Si97": [2.31, 2.3, 2.29, 2.34, 2.57, 2.83, 3.01], "Si94–H235": [3.14, 3.0, 2.7, 2.32, 2.02, 1.77, 1.63]}}, "r²SCAN": {"distance_along_it_angstrom": [0.0, 0.38, 0.76, 1.18, 1.55, 1.93, 2.15], "uncorrected_energy_eV": [0.0, 0.06, 0.3, 0.97, 1.75, 1.95, 1.94], "lengths_angstrom": {"Si94–Si97": [2.32, 2.3, 2.29, 2.38, 2.62, 2.88, 2.99], "Si94–H235": [3.14, 2.99, 2.68, 2.28, 2.0, 1.75, 1.66]}}}, "hydrogen's_vibrations_in_r²SCAN": {"moving_atoms_with_all_others_held": ["H235"], "harmonic_modes_per_cm": {"start": [644, 777, 2176], "top": [579, 728, 1802], "end": [670, 826, 1737]}, "note": "The top's unstable mode needs atoms that are held here, so it isn't among these, and the top's zero-point term keeps a mode too many.", "zero_point_energy_to_add_eV": {"barrier": {"H": -0.03, "D": -0.021}, "reverse_barrier": {"H": -0.008, "D": -0.005}, "reaction_energy": {"H": -0.023, "D": -0.016}}}, "rates": {"about": "Estimates as (kT/h) exp(−barrier/kT), with any zero-point term above, and with no entropy or tunnelling. They are for atoms that already lie as at that end, so the supply of a reactant isn't in them. A barrier under 0.15 eV has none, nor has a path with no top between its ends, or an end that is held or that lies over a dip. The isotope ratio is from the harmonic partition functions of the modes above. An error of 0.1 eV is a factor of 18 at 125 °C, and of 6 at 400 °C.", "forward at 125 °C": {"log10_per_second": {"HSE06": -12.5, "HISS": -15.1, "r²SCAN": -11.4, "RPBE": -10.1}, "spread_in_decades": 5.0, "rate_over_that_with_D_for_every_moving_H": 1.3}, "forward at 400 °C": {"log10_per_second": {"HSE06": -1.9, "HISS": -3.4, "r²SCAN": -1.2, "RPBE": -0.5}, "spread_in_decades": 2.9, "rate_over_that_with_D_for_every_moving_H": 1.1}}, "electrons_in_HSE06": {"gap of Si, eV": 1.13, "start": {"iao_charges": {"H235": -0.11, "Si97": 0.65, "Si94": -0.16}}, "top": {"iao_charges": {"H235": -0.05, "Si97": 0.41, "Si94": -0.01}, "localised orbitals over the valence edge of Si": [{"eV": -0.17, "spin": "both", "filling": 1.0, "largest_shares": {"Si97": 0.2, "Si94": 0.06, "Si91": 0.06, "H235": 0.05}}]}, "end": {"iao_charges": {"H235": -0.1, "Si97": 0.42, "Si94": 0.05}, "localised orbitals over the valence edge of Si": [{"eV": -0.2, "spin": "both", "filling": 1.0, "largest_shares": {"Si97": 0.22, "Si91": 0.1, "H235": 0.05, "Si94": 0.04}}]}}, "ends_in_HSE06": {"start": [{"atom": "H235", "bonds_angstrom": {"Si97": 1.483}}, {"atom": "Si97", "bonds_angstrom": {"H235": 1.483, "O107": 1.667, "Si94": 2.315, "Si91": 2.319}, "bond_angles_degrees": [106.8, 108.0, 108.4, 109.3, 109.7, 114.5]}, {"atom": "Si94", "bonds_angstrom": {"Si97": 2.315, "Si81": 2.318, "Si102": 2.34, "Si86": 2.343}, "bond_angles_degrees": [104.3, 104.3, 105.8, 107.8, 116.7, 116.8]}], "end": [{"atom": "H235", "bonds_angstrom": {"Si97": 1.61, "Si94": 1.628}, "bond_angles_degrees": [136.7]}, {"atom": "Si97", "bonds_angstrom": {"H235": 1.61, "O107": 1.688, "Si91": 2.36}, "bond_angles_degrees": [99.7, 105.6, 106.8]}, {"atom": "Si94", "bonds_angstrom": {"H235": 1.628, "Si81": 2.32, "Si86": 2.335, "Si102": 2.345}, "bond_angles_degrees": [89.2, 94.4, 105.5, 118.4, 119.5, 127.6]}]}, "near_atoms_in_HSE06_angstrom": {"start": {"H235": [0.5, -0.96, 0.87], "Si97": [1.27, -0.21, -0.16], "Si94": [-0.18, 1.05, -1.45], "O113": [-1.28, 1.65, 1.37], "O107": [2.3, 0.86, 0.59], "Si102": [-1.13, 2.56, 0.06], "Si86": [-1.65, -0.43, -2.53], "O223": [1.07, 0.05, 3.1], "Si91": [2.55, -1.73, -1.35], "Hf214": [-0.66, 1.33, 3.23], "Si95": [-2.97, -1.8, -1.05], "Si81": [1.17, 2.36, -2.81], "O106": [-0.13, 3.8, 0.49], "Si98": [3.4, 2.04, 0.14], "O170": [0.43, -2.73, 3.04], "Si138": [1.17, -1.45, 3.77], "Si80": [-0.26, -1.73, -3.93], "Si89": [2.45, 3.64, -1.32], "Si82": [3.84, -0.36, -2.74], "Si93": [-2.88, 3.67, -1.17], "O192": [2.67, -2.07, 3.6], "O111": [3.47, -3.08, 1.54], "Si100": [4.13, -2.76, 0.08], "Si77": [-3.01, 0.95, -3.89], "Si78": [-0.24, 3.71, -4.08]}, "top, those over 0.1 Å from the start": {"H235": [0.0, 0.0, 0.0], "Si97": [1.42, -0.5, 0.34], "O107": [2.3, 0.89, 0.71]}, "end, those over 0.1 Å from the start": {"H235": [0.1, 0.07, -0.25], "Si97": [1.43, -0.56, 0.39]}}, "other_routes_in_r²SCAN": ["Its top lies 0.07 eV over the given one's."], "run_times": ["r²SCAN relaxation in our DFT code (234 atoms): 97 s on 16 vCPUs (AMD EPYC).", "r²SCAN single point with a search for lower states in our DFT code, 4 runs (234 atoms): 191 to 583 s each on 16 vCPUs (AMD EPYC).", "sketches of the reaction's routes from a model of springs: 5 s on 2 vCPUs (AMD EPYC).", "searches for saddles and their ends with a learned potential, and not DFT (234 atoms): 10 s on one shared H100.", "r²SCAN single point in our DFT code, 2 runs (234 atoms): 59 to 88 s each on 16 vCPUs (Intel Xeon).", "r²SCAN relaxation of a reaction's end in our DFT code, 4 runs (234 atoms): 86 to 124 s each on 16 vCPUs (AMD EPYC).", "r²SCAN elastic band in our DFT code, 2 runs (234 atoms): 562 to 594 s each on 16 vCPUs (AMD EPYC).", "HSE06 relaxation in our DFT code (234 atoms): 419 s on 16 vCPUs (AMD EPYC).", "HSE06 single point with a search for lower states in our DFT code (234 atoms): 46 s on one H200.", "HSE06 relaxation of a reaction's end in our DFT code, 2 runs (234 atoms): 913 to 991 s each on 16 vCPUs (Intel Xeon).", "HSE06 elastic band in our DFT code (234 atoms): 84 s on one H100.", "HSE06 single point with a search for lower states in our DFT code, 3 runs (234 atoms): 1,112 to 2,655 s each on 32 vCPUs (Intel Xeon).", "HISS single point with a search for lower states in our DFT code, 3 runs (234 atoms): 896 to 2,611 s each on 32 vCPUs (AMD EPYC, Intel Xeon).", "HISS single point with a search for lower states in our DFT code (234 atoms): 94 s on one H100.", "RPBE single point with a search for lower states in our DFT code, 4 runs (234 atoms): 123 to 867 s each on 16 vCPUs (AMD EPYC, Intel Xeon).", "r²SCAN displacements of hydrogen in our DFT code, 3 runs (234 atoms): 158 to 237 s each on 16 vCPUs (AMD EPYC)."]}